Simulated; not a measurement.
{"material": "Ni₃B on AlGaN₂(0001)", "family": "contacts to nitride semiconductors", "design": {"semiconductor": "AlGaN2", "face": "(0001)", "contact": "Ni3B"}, "name": "Ni₃B on AlGaN₂(0001)", "semiconductor": "AlGaN2", "semiconductor_face": "(0001)", "contact": "Ni3B", "contact_structure": "relaxed from COD 8102955", "contact_space_group": "Pnma", "spin": "none, so any magnetic order is left out", "terminating_element": null, "segregated_element": null, "method": "Periodic cells of alternating semiconductor and contact, each with two interfaces and its own orientation of the contact, which takes the strain. The learned potential PET-MAD chose each cell's endings and arrangement. Our DFT code then relaxed all but the semiconductor's middle in r²SCAN (PAW, 480 eV). A barrier joins r²SCAN's Fermi level to the bulk's HSE06 band edges through the electrostatic potential in that middle, with spin–orbit coupling in the valence edge. It is the named face's, and the interface energy is the mean of that face's and the opposite one's. The interface energy is against the bulk semiconductor and the strained contact, whose strain energy is the learned potential's, at the chemical potentials given, which are in the middle of any range that is left free, and against the pure element for any added atoms. That with no reservoir has each cell at the potentials that favour it least, of those that the two crystals allow with the difference between the two mixed elements held as given. A relaxation has settled once its forces are under 0.12 eV/Å and the next step promises under 0.03 eV, or once they are under 0.35 eV/Å and two steps have gained under 0.03 eV.", "check_against_measurements": {"summary": "This method failed its comparison with measurements on such contacts. Against published electron barriers of 13 contacts on GaN and AlN, it was 1.16 eV off (root mean square), though studies of n-type and p-type layers differ by more than that among themselves. Within one study, the difference between two contacts was 1.00 eV off, which is worse than the 0.42 eV of predicting none. AlGaN₂, BN, most compounds and interface energies are unchecked. That comparison came before the search was made to favour stoichiometric faces, and a rerun of most of its cases was still worse than predicting none. The calculated gaps of GaN and AlN are 3.15 and 5.61 eV, against a measured 3.43 (Liu et al., MRS Proceedings) and 6.02 (Physical Review B 82, 075208, 2010). So these values are this method's, and aren't known to be a real contact's.", "properties": {}}, "notes": ["across this face the ordered alloy is a stack of pure planes, and each face is tried with only three of its four endings, so which parent compound's layer the contact meets, and a surplus of up to a plane, needn't be a preference", "on this polar face the barrier is rough, as the potential's slope in the semiconductor's middle is followed in a straight line to the face", "every interface is clean and at 0 K; the search lets the outer 3 to 4 Å of each crystal mix, which for a reactive metal can take up most or all of the contact, as that may be only 11 Å thick", "the search is short and can miss the lowest arrangement, and the barriers have no image lowering or band bending", "the k-mesh is shifted to leave out the zone's centre, so states at a band's very edge aren't sampled; a negative barrier means that the Fermi level lies in the band, and its size is rough", "VASP supplied the band edges' small steps from the k-mesh to the true extrema, and the spin–orbit shift", "the two mixed elements' chemical potentials differ as the energies of formation of AlN and GaN do, or as nearly as the contact allows", "in choosing the cells, any more or less N than a stoichiometric face has was priced at whichever end of the semiconductor's range of chemical potentials favours it least", "AlGaN₂ is an ordered crystal, which stands for the alloy with equal parts", "the search could add or remove outer atoms, so the element that meets the contact needn't be the one that usually ends this face"], "electron_barrier_eV": 1.96, "hole_barrier_eV": 2.22, "hse06_band_gap_eV": 4.18, "interface_energy_J_per_m2": 2.11, "interface_energy_with_no_reservoir_J_per_m2": 2.17, "values_are": "means over the cells", "cells_without_a_result": 0, "barrier_standard_error_eV": 0.36, "barrier_standard_error_is": "from these cells' scatter", "chemical_potentials_against_the_elements_eV": {"Al": -2.6, "Ga": -0.65, "N": -0.65, "Ni": -0.16, "B": -0.48}, "cells": [{"contact_face": "(001)", "contact_strains_percent": [6.0, -4.1], "area_angstrom2": 34.3, "formula": "Al16B15Ga20N36Ni42", "electron_barrier_eV": 2.32, "hole_barrier_eV": 1.87, "interface_energy_J_per_m2": 1.88, "rough_electron_barrier_at_the_opposite_face_eV": 1.63, "k_mesh": [6, 4, 1], "largest_force_eV_per_angstrom": 0.119, "relaxation_settled": true, "thickest_mixed_layer_angstrom": 0.0, "contact_atoms": 57, "contact_atoms_over_3.6_angstrom_from_the_semiconductors": 40, "structure_from_the_learned_potential": {"lattice_angstrom": [[0.0, 5.448, 0.0], [-6.291, 0.0, 0.0], [0.184, -2.361, 38.573]], "species": ["Ni", "Ni", "Ni", "B", "B", "Ni", "Ni", "Ni", "Ni", "Ni", "Ni", "B", "B", "N", "N", "N", "N", "Ga", "Ga", "Ga", "Ga", "N", "N", "N", "N", "Al", "Al", "Al", "Al", "N", "N", "N", "N", "Ga", "Ga", "Ga", "Ga", "N", "N", "N", "N", "Al", "Al", "Al", "Al", "N", "N", "N", "N", "Ga", "Ga", "Ga", "Ga", "N", "N", "N", "N", "Al", "Al", "Al", "Al", "N", "N", "N", "N", "Ga", "Ga", "Ga", "Ga", "N", "N", "N", "N", "Al", "Al", "Al", "Al", "N", "N", "N", "N", "Ga", "Ga", "Ga", "Ga", "Ni", "Ni", "Ni", "B", "Ni", "Ni", "Ni", "B", "B", "Ni", "Ni", "Ni", "Ni", "Ni", "Ni", "B", "B", "Ni", "Ni", "Ni", "Ni", "Ni", "Ni", "B", "B", "Ni", "Ni", "Ni", "Ni", "Ni", "Ni", "B", "B", "Ni", "Ni", "Ni", "Ni", "Ni", "Ni", "B", "B", "Ni", "Ni", "Ni"], "cartesian_positions_angstrom": [[-1.406, 2.976, -14.588], [-5.253, 3.008, -14.556], [-3.337, 1.386, -14.43], [-0.209, 4.588, -14.279], [-3.338, 3.27, -13.63], [-0.192, 1.085, -13.512], [-2.146, 4.942, -13.3], [-4.567, 4.99, -13.211], [-0.19, 3.581, -12.535], [-2.115, 2.114, -12.405], [-4.52, 2.081, -12.357], [-6.092, 0.058, -11.93], [-3.268, 0.413, -11.918], [-1.57, 2.707, -10.592], [-6.273, 0.013, -10.51], [-4.728, 2.694, -10.507], [-3.154, 0.035, -10.499], [-1.589, 4.504, -9.912], [-4.697, 4.486, -9.859], [-0.015, 1.861, -9.844], [-3.142, 1.872, -9.805], [-1.571, 4.536, -7.944], [-4.717, 4.536, -7.911], [-0.007, 1.816, -7.895], [-3.14, 1.818, -7.869], [-0.003, 5.447, -7.324], [-3.141, 5.443, -7.316], [-4.722, 2.721, -7.301], [-1.571, 2.728, -7.301], [-3.144, 5.445, -5.435], [-4.722, 2.725, -5.424], [-0.002, -0.002, -5.44], [-1.572, 2.729, -5.424], [-4.719, 4.542, -4.754], [-6.292, 1.814, -4.752], [-1.572, 4.543, -4.749], [-3.146, 1.816, -4.754], [-4.718, 4.54, -2.798], [-6.291, 1.816, -2.798], [-1.573, 4.54, -2.798], [-3.145, 1.816, -2.798], [-3.145, 5.448, -2.226], [-4.718, 2.724, -2.226], [0.0, 0.0, -2.226], [-1.573, 2.724, -2.226], [-3.145, 5.448, -0.334], [-4.718, 2.724, -0.334], [0.0, 0.0, -0.334], [-1.573, 2.724, -0.334], [-4.718, 4.54, 0.334], [-6.291, 1.816, 0.334], [-1.573, 4.54, 0.334], [-3.145, 1.816, 0.334], [-4.718, 4.54, 2.3], [-6.291, 1.816, 2.3], [-1.573, 4.54, 2.3], [-3.145, 1.816, 2.3], [-3.145, 5.448, 2.872], [-4.718, 2.724, 2.872], [0.0, 0.0, 2.872], [-1.573, 2.724, 2.872], [-3.147, 5.45, 4.774], [-4.718, 2.724, 4.769], [-0.001, 0.002, 4.763], [-1.575, 2.724, 4.77], [-4.724, 4.541, 5.425], [-6.291, 1.815, 5.424], [-1.569, 4.542, 5.424], [-3.147, 1.82, 5.432], [-1.561, 4.542, 7.39], [-4.73, 4.541, 7.393], [0.002, 1.814, 7.389], [-3.146, 1.82, 7.414], [-3.145, 5.426, 7.932], [-1.555, 2.732, 7.951], [-4.735, 2.732, 7.957], [-0.0, 0.013, 7.986], [-3.147, 5.401, 9.82], [-0.003, 0.046, 9.896], [-1.548, 2.738, 9.857], [-4.744, 2.739, 9.868], [-3.142, 1.787, 10.334], [-1.575, 4.571, 10.604], [-4.722, 4.578, 10.606], [-0.004, 1.831, 10.683], [-4.359, 2.626, 12.333], [-1.947, 2.616, 12.354], [-0.01, 3.935, 12.493], [-3.159, 1.094, 12.544], [-4.375, 5.193, 13.126], [-1.935, 5.196, 13.13], [-0.004, 1.459, 13.342], [-3.155, 3.672, 13.68], [-0.01, 5.011, 14.131], [-3.158, 1.75, 14.398], [-5.096, 3.344, 14.552], [-1.212, 3.344, 14.557], [-5.1, 0.595, 15.387], [-1.209, 0.598, 15.386], [-3.154, 4.437, 15.569], [-0.007, 2.216, 15.798], [-3.154, 0.906, 16.278], [-0.007, 4.136, 16.579], [-4.35, 2.512, 16.676], [-1.956, 2.511, 16.678], [-1.955, 5.299, 17.568], [-4.35, 5.3, 17.571], [-0.006, 1.419, 17.683], [-3.153, 3.666, 17.899], [-0.007, 4.964, 18.464], [-3.154, 1.765, 18.732], [-5.101, 3.349, 18.804], [-1.206, 3.348, 18.805], [-5.102, 0.617, 19.723], [-1.203, 0.62, 19.718], [-3.155, 4.479, 19.806], [-0.006, 2.241, 20.061], [-3.154, 0.934, 20.605], [-0.005, 4.15, 20.842], [-4.344, 2.558, 20.952], [-1.959, 2.559, 20.952], [-1.96, 5.283, 21.854], [-4.344, 5.284, 21.874], [-0.005, 1.432, 21.96], [-3.153, 3.658, 22.222], [0.008, 4.971, 22.723], [-3.148, 1.758, 23.021], [-5.092, 3.332, 23.085], [-1.207, 3.354, 23.081]]}, "structure_relaxed_in_r2scan": {"lattice_angstrom": [[0.0, 5.448, 0.0], [-6.291, 0.0, 0.0], [0.12, -2.445, 38.596]], "species": ["Ni", "Ni", "Ni", "B", "B", "Ni", "Ni", "Ni", "Ni", "Ni", "Ni", "B", "B", "N", "N", "N", "N", "Ga", "Ga", "Ga", "Ga", "N", "N", "N", "N", "Al", "Al", "Al", "Al", "N", "N", "N", "N", "Ga", "Ga", "Ga", "Ga", "N", "N", "N", "N", "Al", "Al", "Al", "Al", "N", "N", "N", "N", "Ga", "Ga", "Ga", "Ga", "N", "N", "N", "N", "Al", "Al", "Al", "Al", "N", "N", "N", "N", "Ga", "Ga", "Ga", "Ga", "N", "N", "N", "N", "Al", "Al", "Al", "Al", "N", "N", "N", "N", "Ga", "Ga", "Ga", "Ga", "Ni", "Ni", "Ni", "B", "Ni", "Ni", "Ni", "B", "B", "Ni", "Ni", "Ni", "Ni", "Ni", "Ni", "B", "B", "Ni", "Ni", "Ni", "Ni", "Ni", "Ni", "B", "B", "Ni", "Ni", "Ni", "Ni", "Ni", "Ni", "B", "B", "Ni", "Ni", "Ni", "Ni", "Ni", "Ni", "B", "B", "Ni", "Ni", "Ni"], "cartesian_positions_angstrom": [[-1.359, 3.024, -14.596], [-5.179, 3.054, -14.582], [-3.276, 1.452, -14.437], [-0.145, 4.635, -14.351], [-3.278, 3.342, -13.63], [-0.13, 1.143, -13.508], [-2.068, 5.017, -13.286], [-4.51, 5.055, -13.213], [-0.124, 3.609, -12.617], [-2.06, 2.164, -12.398], [-4.465, 2.138, -12.38], [-6.197, 0.003, -11.964], [-3.218, 0.41, -11.902], [-1.598, 2.691, -10.517], [-6.295, 0.003, -10.514], [-4.732, 2.684, -10.484], [-3.166, 0.031, -10.483], [-1.598, 4.496, -9.913], [-4.718, 4.485, -9.885], [-0.024, 1.845, -9.858], [-3.16, 1.861, -9.79], [-1.582, 4.53, -7.928], [-4.726, 4.529, -7.912], [-0.014, 1.804, -7.885], [-3.154, 1.807, -7.843], [-0.011, 5.438, -7.329], [-3.152, 5.434, -7.318], [-4.734, 2.715, -7.31], [-1.577, 2.719, -7.311], [-3.15, 5.438, -5.424], [-4.727, 2.722, -5.418], [-0.006, -0.007, -5.432], [-1.576, 2.724, -5.419], [-4.724, 4.536, -4.758], [-6.297, 1.81, -4.76], [-1.576, 4.537, -4.756], [-3.15, 1.812, -4.763], [-4.718, 4.54, -2.798], [-6.291, 1.816, -2.798], [-1.573, 4.54, -2.798], [-3.145, 1.816, -2.798], [-3.145, 5.448, -2.226], [-4.718, 2.724, -2.226], [0.0, 0.0, -2.226], [-1.573, 2.724, -2.226], [-3.145, 5.448, -0.334], [-4.718, 2.724, -0.334], [0.0, 0.0, -0.334], [-1.573, 2.724, -0.334], [-4.718, 4.54, 0.334], [-6.291, 1.816, 0.334], [-1.573, 4.54, 0.334], [-3.145, 1.816, 0.334], [-4.718, 4.54, 2.3], [-6.291, 1.816, 2.3], [-1.573, 4.54, 2.3], [-3.145, 1.816, 2.3], [-3.145, 5.448, 2.872], [-4.718, 2.724, 2.872], [0.0, 0.0, 2.872], [-1.573, 2.724, 2.872], [-3.147, 5.45, 4.762], [-4.719, 2.727, 4.761], [-0.002, 0.002, 4.755], [-1.575, 2.727, 4.761], [-4.724, 4.544, 5.429], [-6.292, 1.815, 5.423], [-1.57, 4.544, 5.429], [-3.147, 1.818, 5.432], [-1.566, 4.546, 7.381], [-4.731, 4.546, 7.382], [-0.003, 1.816, 7.371], [-3.149, 1.816, 7.392], [-3.149, 5.43, 7.959], [-1.562, 2.732, 7.95], [-4.736, 2.732, 7.952], [-0.004, 0.016, 7.997], [-3.15, 5.412, 9.843], [-0.005, 0.054, 9.894], [-1.555, 2.742, 9.834], [-4.746, 2.741, 9.836], [-3.15, 1.81, 10.382], [-1.566, 4.562, 10.627], [-4.735, 4.564, 10.627], [-0.006, 1.851, 10.682], [-4.354, 2.623, 12.425], [-1.952, 2.614, 12.43], [-0.01, 3.901, 12.532], [-3.158, 1.101, 12.577], [-4.382, 5.196, 13.136], [-1.928, 5.199, 13.135], [-0.006, 1.47, 13.385], [-3.153, 3.669, 13.703], [-0.009, 5.019, 14.142], [-3.156, 1.738, 14.462], [-5.099, 3.378, 14.605], [-1.211, 3.38, 14.606], [-5.105, 0.594, 15.42], [-1.206, 0.595, 15.418], [-3.156, 4.454, 15.572], [-0.01, 2.228, 15.817], [-3.155, 0.911, 16.348], [-0.008, 4.142, 16.638], [-4.352, 2.516, 16.702], [-1.957, 2.517, 16.703], [-1.96, 5.273, 17.597], [-4.348, 5.275, 17.599], [-0.009, 1.403, 17.684], [-3.155, 3.648, 17.94], [-0.009, 4.954, 18.522], [-3.154, 1.743, 18.74], [-5.103, 3.332, 18.833], [-1.208, 3.333, 18.835], [-5.105, 0.64, 19.733], [-1.204, 0.641, 19.731], [-3.156, 4.47, 19.83], [-0.009, 2.248, 20.1], [-3.156, 0.94, 20.616], [-0.008, 4.169, 20.849], [-4.347, 2.554, 20.987], [-1.961, 2.553, 20.987], [-1.963, 5.298, 21.859], [-4.345, 5.296, 21.868], [-0.007, 1.454, 22.003], [-3.155, 3.678, 22.219], [0.005, 4.98, 22.719], [-3.149, 1.778, 23.066], [-5.092, 3.368, 23.105], [-1.21, 3.387, 23.098]]}}, {"contact_face": "(010)", "contact_strains_percent": [6.0, -3.4], "area_angstrom2": 68.5, "formula": "Al32B31Ga40N72Ni92", "electron_barrier_eV": 1.61, "hole_barrier_eV": 2.58, "interface_energy_J_per_m2": 2.33, "rough_electron_barrier_at_the_opposite_face_eV": 2.44, "k_mesh": [6, 2, 1], "largest_force_eV_per_angstrom": 0.115, "relaxation_settled": true, "thickest_mixed_layer_angstrom": 0.0, "contact_atoms": 123, "contact_atoms_over_3.6_angstrom_from_the_semiconductors": 89, "structure_from_the_learned_potential": {"lattice_angstrom": [[0.0, 5.448, 0.0], [-12.582, 0.0, 0.0], [-0.218, 2.714, 39.906]], "species": ["Ni", "Ni", "Ni", "Ni", "Ni", "Ni", "Ni", "B", "B", "Ni", "Ni", "Ni", "B", "B", "B", "B", "Ni", "Ni", "Ni", "Ni", "Ni", "Ni", "Ni", "Ni", "B", "Ni", "Ni", "Ni", "N", "N", "N", "N", "N", "N", "N", "N", "Ga", "Ga", "Ga", "Ga", "Ga", "Ga", "Ga", "Ga", "N", "N", "N", "N", "N", "N", "N", "N", "Al", "Al", "Al", "Al", "Al", "Al", "Al", "Al", "N", "N", "N", "N", "N", "N", "N", "N", "Ga", "Ga", "Ga", "Ga", "Ga", "Ga", "Ga", "Ga", "N", "N", "N", "N", "N", "N", "N", "N", "Al", "Al", "Al", "Al", "Al", "Al", "Al", "Al", "N", "N", "N", "N", "N", "N", "N", "N", "Ga", "Ga", "Ga", "Ga", "Ga", "Ga", "Ga", "Ga", "N", "N", "N", "N", "N", "N", "N", "N", "Al", "Al", "Al", "Al", "Al", "Al", "Al", "Al", "N", "N", "N", "N", "N", "N", "N", "N", "Ga", "Ga", "Ga", "Ga", "Ga", "Ga", "Ga", "Ga", "N", "N", "N", "N", "N", "N", "N", "N", "Al", "Al", "Al", "Al", "Al", "Al", "Al", "Al", "N", "N", "N", "Ga", "N", "N", "N", "N", "N", "Ga", "Ga", "Ga", "Ga", "Ga", "Ga", "Ga", "Ni", "Ni", "Ni", "Ni", "Ni", "Ni", "Ni", "Ni", "Ni", "B", "B", "Ni", "B", "B", "Ni", "B", "B", "Ni", "Ni", "Ni", "Ni", "Ni", "Ni", "Ni", "Ni", "Ni", "Ni", "Ni", "Ni", "Ni", "Ni", "Ni", "Ni", "Ni", "Ni", "B", "B", "B", "B", "B", "B", "Ni", "Ni", "Ni", "Ni", "Ni", "Ni", "Ni", "Ni", "Ni", "Ni", "Ni", "Ni", "Ni", "Ni", "Ni", "Ni", "Ni", "Ni", "B", "B", "B", "B", "B", "B", "Ni", "Ni", "Ni", "Ni", "Ni", "Ni", "Ni", "Ni", "Ni", "Ni", "Ni", "Ni", "Ni", "Ni", "Ni", "Ni", "Ni", "Ni", "B", "B", "B", "B", "B", "B", "Ni", "Ni", "Ni", "Ni", "Ni", "Ni"], "cartesian_positions_angstrom": [[-5.081, 0.225, -15.008], [-12.522, 3.005, -15.017], [-4.144, 3.064, -14.959], [-0.849, 0.352, -14.922], [-8.361, 2.965, -14.918], [-9.252, 0.287, -14.892], [-1.971, 3.859, -13.891], [-5.34, 1.889, -13.877], [-12.18, 4.673, -13.868], [-6.199, 3.744, -13.859], [-3.065, 1.139, -13.877], [-7.198, 1.08, -13.762], [-3.898, 4.628, -13.741], [-8.135, 4.557, -13.743], [-1.099, 1.916, -13.75], [-9.545, 1.871, -13.695], [-10.351, 3.804, -13.698], [-11.396, 1.181, -13.679], [-5.08, 0.401, -12.58], [-12.472, 3.162, -12.609], [-0.616, 0.173, -12.432], [-9.308, 0.287, -12.447], [-4.345, 2.944, -12.447], [-8.399, 2.871, -12.418], [-10.593, 2.498, -12.139], [-7.097, 4.838, -12.06], [-2.058, 2.288, -12.082], [-2.88, 5.032, -12.071], [-10.976, 2.678, -10.727], [-0.039, 5.417, -10.593], [-4.696, 2.741, -10.554], [-9.441, 0.031, -10.535], [-7.884, 2.77, -10.551], [-6.264, 0.031, -10.514], [-3.154, 5.428, -10.304], [-1.561, 2.697, -10.35], [-11.016, 4.554, -10.003], [-6.293, 1.861, -9.956], [-12.564, 1.75, -9.893], [-9.383, 1.803, -9.85], [-4.747, 4.514, -9.817], [-7.911, 4.551, -9.798], [-3.195, 1.812, -9.771], [-1.542, 4.52, -9.784], [-11.01, 4.522, -7.988], [-12.548, 1.804, -7.926], [-6.296, 1.828, -7.936], [-9.44, 1.823, -7.908], [-7.87, 4.55, -7.874], [-4.736, 4.535, -7.858], [-3.158, 1.818, -7.831], [-1.556, 4.535, -7.84], [-1.559, 2.71, -7.313], [-6.293, 0.022, -7.317], [-9.458, 5.445, -7.335], [-12.56, 5.439, -7.324], [-11.006, 2.732, -7.332], [-3.15, 5.437, -7.298], [-7.855, 2.723, -7.32], [-4.737, 2.724, -7.292], [-9.447, 0.002, -5.445], [-11.008, 2.731, -5.442], [-6.299, 5.456, -5.427], [-7.868, 2.725, -5.433], [-3.146, 5.442, -5.411], [-4.728, 2.722, -5.409], [0.013, 0.0, -5.434], [-1.563, 2.715, -5.423], [-11.007, 4.54, -4.755], [-12.574, 1.814, -4.758], [-7.869, 4.544, -4.765], [-9.439, 1.817, -4.764], [-4.724, 4.542, -4.755], [-6.297, 1.818, -4.75], [-1.567, 4.537, -4.762], [-3.145, 1.815, -4.758], [-11.009, 4.54, -2.798], [-12.582, 1.816, -2.798], [-7.864, 4.54, -2.798], [-9.436, 1.816, -2.798], [-4.718, 4.54, -2.798], [-6.291, 1.816, -2.798], [-1.573, 4.54, -2.798], [-3.145, 1.816, -2.798], [-9.436, 0.0, -2.226], [-11.009, 2.724, -2.226], [-6.291, 5.448, -2.226], [-7.864, 2.724, -2.226], [-3.145, 5.448, -2.226], [-4.718, 2.724, -2.226], [0.0, 0.0, -2.226], [-1.573, 2.724, -2.226], [-9.436, 0.0, -0.334], [-11.009, 2.724, -0.334], [-6.291, 5.448, -0.334], [-7.864, 2.724, -0.334], [-3.145, 5.448, -0.334], [-4.718, 2.724, -0.334], [0.0, 0.0, -0.334], [-1.573, 2.724, -0.334], [-11.009, 4.54, 0.334], [-12.582, 1.816, 0.334], [-7.864, 4.54, 0.334], [-9.436, 1.816, 0.334], [-4.718, 4.54, 0.334], [-6.291, 1.816, 0.334], [-1.573, 4.54, 0.334], [-3.145, 1.816, 0.334], [-11.009, 4.54, 2.3], [-12.582, 1.816, 2.3], [-7.864, 4.54, 2.3], [-9.436, 1.816, 2.3], [-4.718, 4.54, 2.3], [-6.291, 1.816, 2.3], [-1.573, 4.54, 2.3], [-3.145, 1.816, 2.3], [-9.436, 0.0, 2.872], [-11.009, 2.724, 2.872], [-6.291, 5.448, 2.872], [-7.864, 2.724, 2.872], [-3.145, 5.448, 2.872], [-4.718, 2.724, 2.872], [0.0, 0.0, 2.872], [-1.573, 2.724, 2.872], [-9.439, -0.004, 4.758], [-11.019, 2.726, 4.779], [-6.28, 5.44, 4.772], [-7.86, 2.716, 4.77], [-3.145, 5.456, 4.788], [-4.71, 2.726, 4.768], [-0.012, 0.007, 4.777], [-1.582, 2.734, 4.785], [-11.013, 4.553, 5.407], [-12.598, 1.821, 5.428], [-7.864, 4.539, 5.399], [-9.438, 1.807, 5.4], [-4.71, 4.53, 5.438], [-6.274, 1.811, 5.411], [-1.577, 4.548, 5.445], [-3.151, 1.824, 5.444], [-7.865, 4.529, 7.36], [-6.263, 1.799, 7.377], [-4.704, 4.518, 7.426], [-3.155, 1.835, 7.435], [-11.008, 4.564, 7.379], [-0.023, 1.827, 7.425], [-1.575, 4.559, 7.45], [-9.439, 1.795, 7.371], [-7.845, 2.705, 7.872], [-6.294, 5.429, 7.918], [-9.42, 5.425, 7.952], [-11.003, 2.748, 7.874], [-3.161, 0.03, 7.978], [-12.565, 0.006, 7.971], [-1.598, 2.742, 7.992], [-4.732, 2.709, 8.03], [-7.845, 2.639, 9.731], [-6.299, 5.367, 9.794], [-3.188, 0.08, 9.894], [-9.461, 1.809, 10.316], [-9.414, 5.389, 9.887], [-10.999, 2.776, 9.749], [-1.62, 2.776, 9.935], [-12.541, 0.018, 9.91], [-4.743, 2.68, 9.984], [-1.642, 4.649, 10.496], [-4.723, 4.59, 10.496], [-12.514, 1.899, 10.382], [-6.454, 1.64, 10.59], [-7.765, 4.353, 10.544], [-10.951, 4.488, 10.69], [-3.16, 1.818, 10.785], [-8.758, 0.314, 12.09], [-5.16, 2.901, 12.028], [-1.236, 2.903, 12.065], [-0.128, 0.204, 12.048], [-9.429, 3.16, 12.266], [-6.42, 1.001, 13.076], [-7.322, 3.816, 13.132], [-2.259, 1.015, 13.159], [-11.67, 3.74, 13.164], [-8.258, 1.894, 13.31], [0.049, 1.859, 13.249], [-3.29, 3.867, 13.214], [-1.404, 4.586, 13.241], [-9.936, 4.716, 13.384], [-10.646, 1.21, 13.27], [-5.469, 4.55, 13.205], [-4.009, 1.902, 13.293], [-4.399, 0.291, 14.332], [-8.568, 0.252, 14.448], [-5.282, 2.955, 14.396], [-1.104, 3.012, 14.43], [-0.21, 0.275, 14.42], [-9.456, 3.043, 14.559], [-6.454, 4.93, 15.21], [-7.363, 2.194, 15.214], [-2.31, 4.962, 15.228], [-3.18, 2.175, 15.234], [-10.707, 4.947, 15.27], [-11.595, 2.234, 15.273], [-4.301, 4.13, 16.423], [-8.466, 4.144, 16.481], [-0.132, 4.15, 16.462], [-5.357, 1.405, 16.433], [-9.558, 1.4, 16.469], [-1.173, 1.418, 16.46], [-1.991, 3.333, 16.434], [-6.167, 3.322, 16.436], [-10.352, 3.328, 16.482], [-3.502, 0.598, 16.463], [-7.677, 0.595, 16.435], [-11.9, 0.614, 16.476], [-2.292, 4.933, 17.663], [-6.468, 4.942, 17.658], [-10.681, 4.936, 17.686], [-3.182, 2.225, 17.664], [-7.37, 2.201, 17.656], [-11.571, 2.224, 17.689], [-5.281, 3.0, 18.453], [-9.466, 3.004, 18.472], [-1.087, 3.009, 18.472], [-4.383, 0.286, 18.455], [-8.573, 0.274, 18.475], [-0.194, 0.284, 18.471], [-2.202, 1.088, 19.671], [-6.4, 1.076, 19.676], [-10.584, 1.086, 19.688], [-3.273, 3.809, 19.675], [-7.454, 3.797, 19.673], [-11.654, 3.811, 19.694], [-4.072, 1.894, 19.673], [-8.268, 1.887, 19.688], [0.126, 1.899, 19.686], [-5.587, 4.61, 19.671], [-9.787, 4.617, 19.689], [-1.402, 4.623, 19.683], [-5.281, 2.997, 20.89], [-9.468, 3.01, 20.905], [-1.081, 3.01, 20.898], [-4.392, 0.28, 20.887], [-8.578, 0.272, 20.907], [-0.187, 0.29, 20.9], [-2.287, 4.954, 21.673], [-6.486, 4.922, 21.688], [-10.672, 4.944, 21.7], [-3.178, 2.212, 21.674], [-7.378, 2.204, 21.689], [-11.562, 2.214, 21.704], [-4.302, 4.149, 22.906], [-8.495, 4.122, 22.93], [-0.103, 4.142, 22.903], [-5.37, 1.393, 22.901], [-9.56, 1.411, 22.939], [-1.15, 1.439, 22.915], [-1.964, 3.339, 22.88], [-6.167, 3.301, 22.904], [-10.351, 3.324, 22.91], [-3.498, 0.611, 22.894], [-7.698, 0.584, 22.909], [-11.863, 0.611, 22.929], [-2.274, 4.96, 24.082], [-6.471, 4.91, 24.108], [-10.655, 4.912, 24.125], [-3.165, 2.25, 24.084], [-7.412, 2.187, 24.115], [-11.563, 2.241, 24.146]]}, "structure_relaxed_in_r2scan": {"lattice_angstrom": [[0.0, 5.448, 0.0], [-12.582, 0.0, 0.0], [-0.226, 2.717, 39.93]], "species": ["Ni", "Ni", "Ni", "Ni", "Ni", "Ni", "Ni", "B", "B", "Ni", "Ni", "Ni", "B", "B", "B", "B", "Ni", "Ni", "Ni", "Ni", "Ni", "Ni", "Ni", "Ni", "B", "Ni", "Ni", "Ni", "N", "N", "N", "N", "N", "N", "N", "N", "Ga", "Ga", "Ga", "Ga", "Ga", "Ga", "Ga", "Ga", "N", "N", "N", "N", "N", "N", "N", "N", "Al", "Al", "Al", "Al", "Al", "Al", "Al", "Al", "N", "N", "N", "N", "N", "N", "N", "N", "Ga", "Ga", "Ga", "Ga", "Ga", "Ga", "Ga", "Ga", "N", "N", "N", "N", "N", "N", "N", "N", "Al", "Al", "Al", "Al", "Al", "Al", "Al", "Al", "N", "N", "N", "N", "N", "N", "N", "N", "Ga", "Ga", "Ga", "Ga", "Ga", "Ga", "Ga", "Ga", "N", "N", "N", "N", "N", "N", "N", "N", "Al", "Al", "Al", "Al", "Al", "Al", "Al", "Al", "N", "N", "N", "N", "N", "N", "N", "N", "Ga", "Ga", "Ga", "Ga", "Ga", "Ga", "Ga", "Ga", "N", "N", "N", "N", "N", "N", "N", "N", "Al", "Al", "Al", "Al", "Al", "Al", "Al", "Al", "N", "N", "N", "Ga", "N", "N", "N", "N", "N", "Ga", "Ga", "Ga", "Ga", "Ga", "Ga", "Ga", "Ni", "Ni", "Ni", "Ni", "Ni", "Ni", "Ni", "Ni", "Ni", "B", "B", "Ni", "B", "B", "Ni", "B", "B", "Ni", "Ni", "Ni", "Ni", "Ni", "Ni", "Ni", "Ni", "Ni", "Ni", "Ni", "Ni", "Ni", "Ni", "Ni", "Ni", "Ni", "Ni", "B", "B", "B", "B", "B", "B", "Ni", "Ni", "Ni", "Ni", "Ni", "Ni", "Ni", "Ni", "Ni", "Ni", "Ni", "Ni", "Ni", "Ni", "Ni", "Ni", "Ni", "Ni", "B", "B", "B", "B", "B", "B", "Ni", "Ni", "Ni", "Ni", "Ni", "Ni", "Ni", "Ni", "Ni", "Ni", "Ni", "Ni", "Ni", "Ni", "Ni", "Ni", "Ni", "Ni", "B", "B", "B", "B", "B", "B", "Ni", "Ni", "Ni", "Ni", "Ni", "Ni"], "cartesian_positions_angstrom": [[-5.076, 0.227, -15.018], [-12.516, 3.01, -15.02], [-4.138, 3.076, -14.965], [-0.841, 0.356, -14.915], [-8.341, 2.978, -14.921], [-9.245, 0.278, -14.898], [-1.955, 3.879, -13.921], [-5.334, 1.89, -13.879], [-12.163, 4.674, -13.864], [-6.196, 3.754, -13.891], [-3.073, 1.164, -13.899], [-7.198, 1.098, -13.78], [-3.891, 4.634, -13.746], [-8.14, 4.556, -13.71], [-1.09, 1.922, -13.748], [-9.516, 1.872, -13.706], [-10.34, 3.804, -13.698], [-11.38, 1.2, -13.693], [-5.056, 0.402, -12.592], [-12.477, 3.156, -12.613], [-0.567, 0.188, -12.427], [-9.304, 0.311, -12.445], [-4.388, 2.97, -12.45], [-8.402, 2.884, -12.416], [-10.589, 2.504, -12.141], [-7.072, 4.859, -12.074], [-2.07, 2.288, -12.1], [-2.855, 5.014, -12.096], [-10.972, 2.677, -10.711], [-0.039, 5.415, -10.565], [-4.695, 2.738, -10.534], [-9.436, 0.03, -10.52], [-7.896, 2.769, -10.521], [-6.28, 0.02, -10.46], [-3.152, 5.437, -10.312], [-1.564, 2.7, -10.346], [-11.009, 4.552, -10.005], [-6.3, 1.859, -9.962], [-12.567, 1.756, -9.9], [-9.389, 1.803, -9.844], [-4.743, 4.519, -9.827], [-7.905, 4.552, -9.799], [-3.193, 1.81, -9.777], [-1.551, 4.52, -9.789], [-11.01, 4.522, -7.973], [-12.552, 1.804, -7.915], [-6.296, 1.831, -7.92], [-9.442, 1.822, -7.89], [-7.874, 4.548, -7.858], [-4.732, 4.534, -7.848], [-3.157, 1.817, -7.822], [-1.559, 4.536, -7.831], [-1.561, 2.711, -7.317], [-6.293, 0.021, -7.326], [-9.458, 5.444, -7.335], [-12.563, 5.439, -7.33], [-11.009, 2.731, -7.332], [-3.151, 5.438, -7.301], [-7.855, 2.724, -7.322], [-4.737, 2.725, -7.297], [-9.447, 0.001, -5.433], [-11.008, 2.731, -5.431], [-6.297, 5.456, -5.42], [-7.867, 2.724, -5.422], [-3.145, 5.441, -5.403], [-4.726, 2.722, -5.401], [0.013, -0.0, -5.428], [-1.562, 2.714, -5.416], [-11.008, 4.54, -4.76], [-12.575, 1.813, -4.764], [-7.868, 4.544, -4.773], [-9.439, 1.817, -4.77], [-4.724, 4.542, -4.763], [-6.296, 1.817, -4.758], [-1.566, 4.536, -4.77], [-3.145, 1.814, -4.766], [-11.009, 4.54, -2.798], [-12.582, 1.816, -2.798], [-7.864, 4.54, -2.798], [-9.436, 1.816, -2.798], [-4.718, 4.54, -2.798], [-6.291, 1.816, -2.798], [-1.573, 4.54, -2.798], [-3.145, 1.816, -2.798], [-9.436, 0.0, -2.226], [-11.009, 2.724, -2.226], [-6.291, 5.448, -2.226], [-7.864, 2.724, -2.226], [-3.145, 5.448, -2.226], [-4.718, 2.724, -2.226], [0.0, 0.0, -2.226], [-1.573, 2.724, -2.226], [-9.436, 0.0, -0.334], [-11.009, 2.724, -0.334], [-6.291, 5.448, -0.334], [-7.864, 2.724, -0.334], [-3.145, 5.448, -0.334], [-4.718, 2.724, -0.334], [0.0, 0.0, -0.334], [-1.573, 2.724, -0.334], [-11.009, 4.54, 0.334], [-12.582, 1.816, 0.334], [-7.864, 4.54, 0.334], [-9.436, 1.816, 0.334], [-4.718, 4.54, 0.334], [-6.291, 1.816, 0.334], [-1.573, 4.54, 0.334], [-3.145, 1.816, 0.334], [-11.009, 4.54, 2.3], [-12.582, 1.816, 2.3], [-7.864, 4.54, 2.3], [-9.436, 1.816, 2.3], [-4.718, 4.54, 2.3], [-6.291, 1.816, 2.3], [-1.573, 4.54, 2.3], [-3.145, 1.816, 2.3], [-9.436, 0.0, 2.872], [-11.009, 2.724, 2.872], [-6.291, 5.448, 2.872], [-7.864, 2.724, 2.872], [-3.145, 5.448, 2.872], [-4.718, 2.724, 2.872], [0.0, 0.0, 2.872], [-1.573, 2.724, 2.872], [-9.438, -0.011, 4.749], [-11.02, 2.719, 4.769], [-6.283, 5.435, 4.766], [-7.859, 2.711, 4.761], [-3.15, 5.45, 4.781], [-4.715, 2.721, 4.763], [-0.013, -0.0, 4.767], [-1.586, 2.728, 4.776], [-11.014, 4.547, 5.407], [-12.602, 1.814, 5.426], [-7.865, 4.533, 5.407], [-9.438, 1.8, 5.402], [-4.715, 4.523, 5.447], [-6.277, 1.805, 5.421], [-1.581, 4.542, 5.446], [-3.157, 1.818, 5.451], [-7.872, 4.517, 7.354], [-6.272, 1.786, 7.373], [-4.714, 4.506, 7.419], [-3.165, 1.82, 7.425], [-11.015, 4.55, 7.359], [-0.034, 1.816, 7.394], [-1.582, 4.551, 7.426], [-9.444, 1.786, 7.349], [-7.856, 2.69, 7.89], [-6.303, 5.415, 7.942], [-9.431, 5.418, 7.963], [-11.011, 2.731, 7.872], [-3.167, 0.013, 7.993], [-12.57, -0.004, 7.975], [-1.606, 2.734, 7.993], [-4.741, 2.694, 8.058], [-7.856, 2.616, 9.736], [-6.312, 5.34, 9.809], [-3.185, 0.056, 9.901], [-9.486, 1.795, 10.386], [-9.433, 5.376, 9.869], [-11.016, 2.746, 9.726], [-1.63, 2.768, 9.907], [-12.546, 0.004, 9.886], [-4.748, 2.656, 9.985], [-1.629, 4.633, 10.532], [-4.726, 4.573, 10.536], [-12.533, 1.881, 10.385], [-6.479, 1.609, 10.64], [-7.804, 4.334, 10.584], [-10.96, 4.452, 10.694], [-3.152, 1.806, 10.798], [-8.7, 0.387, 12.148], [-5.171, 2.909, 12.044], [-1.213, 2.898, 12.08], [-0.115, 0.236, 12.068], [-9.406, 3.178, 12.289], [-6.391, 1.03, 13.114], [-7.307, 3.888, 13.16], [-2.257, 1.03, 13.158], [-11.662, 3.779, 13.165], [-8.219, 1.952, 13.352], [0.088, 1.893, 13.273], [-3.283, 3.895, 13.227], [-1.397, 4.602, 13.242], [-9.915, 4.747, 13.396], [-10.624, 1.239, 13.308], [-5.446, 4.582, 13.201], [-3.998, 1.923, 13.315], [-4.386, 0.305, 14.352], [-8.546, 0.284, 14.499], [-5.272, 2.986, 14.422], [-1.104, 3.029, 14.45], [-0.209, 0.299, 14.444], [-9.451, 3.069, 14.581], [-6.441, 4.931, 15.24], [-7.35, 2.213, 15.24], [-2.3, 4.964, 15.239], [-3.18, 2.184, 15.246], [-10.704, 4.96, 15.279], [-11.592, 2.238, 15.287], [-4.288, 4.129, 16.448], [-8.467, 4.152, 16.51], [-0.124, 4.145, 16.482], [-5.346, 1.408, 16.451], [-9.552, 1.408, 16.492], [-1.174, 1.417, 16.476], [-1.987, 3.334, 16.449], [-6.154, 3.331, 16.466], [-10.362, 3.34, 16.503], [-3.483, 0.604, 16.478], [-7.66, 0.61, 16.464], [-11.901, 0.615, 16.488], [-2.286, 4.934, 17.678], [-6.461, 4.952, 17.681], [-10.676, 4.952, 17.699], [-3.177, 2.229, 17.68], [-7.363, 2.217, 17.678], [-11.566, 2.223, 17.703], [-5.273, 3.017, 18.475], [-9.468, 3.019, 18.493], [-1.083, 3.018, 18.49], [-4.374, 0.299, 18.476], [-8.568, 0.294, 18.496], [-0.19, 0.297, 18.49], [-2.199, 1.102, 19.688], [-6.393, 1.095, 19.699], [-10.585, 1.099, 19.706], [-3.262, 3.824, 19.693], [-7.454, 3.82, 19.689], [-11.65, 3.828, 19.708], [-4.071, 1.906, 19.694], [-8.266, 1.904, 19.708], [0.128, 1.91, 19.705], [-5.581, 4.626, 19.688], [-9.778, 4.63, 19.708], [-1.388, 4.632, 19.7], [-5.276, 3.016, 20.907], [-9.467, 3.021, 20.922], [-1.076, 3.021, 20.916], [-4.388, 0.29, 20.906], [-8.579, 0.288, 20.925], [-0.184, 0.304, 20.919], [-2.283, 4.957, 21.693], [-6.49, 4.926, 21.704], [-10.672, 4.943, 21.721], [-3.175, 2.215, 21.692], [-7.376, 2.207, 21.706], [-11.558, 2.218, 21.726], [-4.304, 4.152, 22.927], [-8.5, 4.118, 22.951], [-0.098, 4.137, 22.928], [-5.367, 1.393, 22.915], [-9.557, 1.412, 22.959], [-1.148, 1.436, 22.943], [-1.965, 3.342, 22.895], [-6.17, 3.301, 22.909], [-10.364, 3.33, 22.932], [-3.489, 0.616, 22.907], [-7.694, 0.585, 22.928], [-11.851, 0.612, 22.945], [-2.275, 4.961, 24.099], [-6.468, 4.906, 24.119], [-10.646, 4.919, 24.152], [-3.167, 2.258, 24.097], [-7.413, 2.197, 24.129], [-11.561, 2.236, 24.169]]}}], "notes_on_the_results": {"notes": ["the search could add or remove atoms at the chemical potentials given, as if from a reservoir, and the interface energy includes what that gained; had the two crystals been their only source, with pure elements left over or the alloy's proportions shifted, the same cells would give 2.17 J/m², or less if those elements reacted in turn"]}, "run_times": ["structure search with the learned potential PET-MAD, 2 runs (129 to 267 atoms): 1,072 to 1,937 s each on 16 vCPUs (AMD EPYC).", "r²SCAN relaxation in our DFT code, 2 runs (129 to 267 atoms): 179 to 1,001 s each on 16 vCPUs (AMD EPYC).", "r²SCAN single point in our DFT code (129 atoms): 856 s on 16 vCPUs (AMD EPYC).", "r²SCAN single point in our DFT code (267 atoms): 388 s on 60 vCPUs (Intel Xeon)."]}